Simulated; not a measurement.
{"formula": "La6RuIr2", "space_group": "P2_1/c", "property": "orbital make-up of the electronic states", "method": {"name": "r²SCAN, with Löwdin's projections of the states", "program": "our DFT code", "known_error": "In our tests on 61 crystals, our DFT code and VASP agreed within 0.05 eV on a centre and 1 point on a share nine times in ten, but another choice of orbitals often changes a share by 10 to 60% of itself, and typically moves a centre by 0.1 eV, or by 0.3 for an early metal's d and 0.7 for a metal's p."}, "notes": ["Our DFT code projects the states on free atoms' orbitals, made orthogonal by Löwdin's method, and our own script averages over energy, so counts and shares are approximate.", "A shell's centre is the mean energy of the middle 80% of its filled states, over all its element's atoms, and its marks are the means around their 10% and 90% points. Its count includes its share of the bonds, so a formally empty shell has one too.", "Energies are from the Fermi level, and states are counted down to −12 eV, or −17 for La 5d. A shell may have gaps between its marks, so its centre is a mean and needn't be a level. Weight in a distant band can pull a mark far out, and the centre too.", "Densities of states are of both spins, and are converged to about 5%, except beside narrow peaks and in dips. Those at the Fermi level are averaged over about 0.1 eV, so beside a steep edge they take in its tail.", "The rest of the states lies in shells that aren't named, such as most elements' outer s, or in no orbital, as between the atoms. Most metals' empty p shells aren't projected on, so their neighbours' counts and shares take in part of that weight.", "The d shell of La is wide enough to take in part of the neighbours' states, so its weight in the filled states and at the Fermi level can be too high.", "The f shell of La is empty in the free atom, so its count is mixed in from other states, and its weight in the filled states and at the Fermi level depends much on the projection.", "These states are calculated without spin–orbit coupling, which would split Ir 5d."], "structure": {"cell": {"a": 7.048, "b": 7.403, "c": 12.289, "beta": 120.03}, "sites": [["La", "4e", 0.0671, 0.0781, 0.2394], ["La", "4e", 0.2756, 0.6886, 0.0929], ["La", "4e", 0.3818, 0.1806, 0.0618], ["Ru", "2a", 0, 0, 0], ["Ir", "4e", 0.3269, 0.1004, 0.7863]], "relaxed_in": "r²SCAN", "starting_structure": "a calculated one from the Alexandria database"}, "values": {"filled_shells": {"La 5d": {"electrons_per_atom": 2.1, "centre_eV": -1.92, "lower_mark_eV": -3.4, "upper_mark_eV": -0.3}, "La 4f": {"electrons_per_atom": 0.2, "centre_eV": -1.98, "lower_mark_eV": -3.0, "upper_mark_eV": -0.4}, "Ru 4d": {"electrons_per_atom": 7.4, "centre_eV": -2.14, "lower_mark_eV": -3.0, "upper_mark_eV": -1.6}, "Ir 5d": {"electrons_per_atom": 8.0, "centre_eV": -2.57, "lower_mark_eV": -3.2, "upper_mark_eV": -1.9}}, "states_at_the_fermi_level_per_eV_per_atom": 0.85, "mean_states_per_eV_per_atom_in_ranges_from_the_fermi_level": {"−1.5 to 0 eV": 0.59, "−0.3 to 0 eV": 0.7, "0 to 0.3 eV": 1.0, "0 to 1.5 eV": 1.19}, "shares_at_the_fermi_level_percent": {"La 5d": 69, "La 4f": 6, "Ir 5d": 5, "Ru 4d": 3, "the rest": 17}, "states_at_the_fermi_level_per_eV_per_atom_of_its_element": {"La 5d": 0.88, "La 4f": 0.076, "Ru 4d": 0.24, "Ir 5d": 0.18}}, "ground_state": {"method": "r²SCAN", "program": "our DFT code", "energy_above_hull_meV_per_atom": 40, "magnetic_order": "none"}, "notes_on_the_results": {"notes": ["Within 1.5 eV of the Fermi level the density of states, per eV and atom and averaged over about 0.1 eV, is highest (1.61) at the upper end of that range. Within 1.5 eV of the Fermi level it is lowest (0.11) at −1.40 eV."]}, "run_times": {"this_property": ["Our DFT code, r²SCAN single point with density of states (18 atoms, 100 k-points, 630-point k-mesh for the density of states): 1.9 min on 16 vCPUs (AMD EPYC)."]}}